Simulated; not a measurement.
{"formula": "CsCdP3O9", "space_group": "Pnma", "property": "point defect", "of": {"defect": "interstitial Cd"}, "method": {"name": "HSE06 supercell at one k-point, with the atoms held where r²SCAN left them after a search in PBEsol, and corrected for its size", "program": "VASP 6.6.1, with our DFT code for the band gap and the permittivities, and pydefect 0.10.1 for the correction"}, "notes": ["Charges from +2 to 0 were calculated, in a supercell of 112 atoms whose images lie 12.2 Å apart. There, at one mean-value k-point, away from Γ, VASP relaxed eight defect structures with PBEsol, and then, with r²SCAN, the best at each charge that the defect held. A relaxation stops, often at its first step in the second functional, once it is predicted to gain under 4 meV more in the first or 8 meV in the second, and that gain is counted. One that runs out of steps may have up to 50 meV left. The size correction (after Kumagai and Oba) uses a static permittivity of 5.2 to 6.8 by axis.", "The remaining notes are on the crystal's structure and ground state.", "The gap in r²SCAN is typically 20 to 30% too narrow, by our tests."], "caution": "Some of these results are doubtful; see the notes after them.", "values": {"host_band_gap_eV": 6.42, "stable_charges": [2, 1, 0], "further_charges_may_be_stable": true, "transition_levels": [{"charges": "+2/+1", "above_valence_band_eV": 2.92, "below_conduction_band_eV": 3.5}, {"charges": "+1/0", "above_valence_band_eV": 3.39, "below_conduction_band_eV": 3.03}]}, "structure": {"cell": {"a": 9.622, "b": 7.533, "c": 12.69}, "sites": [["Cs", "4c", 0.1141, 0.25, 0.0838], ["Cd", "4c", 0.4857, 0.25, 0.7212], ["P", "4c", 0.2042, 0.25, 0.5412], ["P", "8d", 0.2479, 0.0517, 0.3506], ["O", "4c", 0.0966, 0.25, 0.6237], ["O", "4c", 0.293, 0.25, 0.3159], ["O", "4c", 0.3553, 0.25, 0.5681], ["O", "8d", 0.121, 0.049, 0.8679], ["O", "8d", 0.1431, 0.5143, 0.2744], ["O", "8d", 0.1735, 0.0852, 0.4624]], "relaxed_in": "r²SCAN", "starting_structure": "a measured one from the Crystallography Open Database"}, "ground_state": {"method": "r²SCAN", "program": "our DFT code", "energy_above_hull_meV_per_atom": 0, "magnetic_order": "none"}, "notes_on_the_results": {"notes": ["VASP then ran HSE06 on three of the defect's structures and on the perfect cell, with the atoms held. Those are the states that were stable in r²SCAN or might become so, and the hybrid hasn't tested any other charge. The valence-band top is the perfect cell's highest level, moved by r²SCAN's step from its k-point to the true top, and the gap of 6.4 eV is HSE06's by our DFT code.", "As the Fermi level rises through the gap, the defect's charge goes from +2 to +1, then 0. (+2/+1) lies 2.92 eV above the valence-band top and 3.50 eV below the conduction-band bottom. (+1/0) lies 3.39 eV above the valence-band top and 3.03 eV below the conduction-band bottom. No negative state was found to be stable in the gap.", "Counting from the valence-band top, the study from r²SCAN's energies, in the same gap, has (+2/+1) at 2.81 eV; (+1/0) at 3.40 eV.", "At a charge of +2, it has 4 O at 2.20 to 2.25 Å, and one Cs atom has moved 2.7 Å away from it. At a charge of +1, with one unpaired electron and 71% of the atoms' spin on one Cd, it has 5 O at 2.34 to 2.80 Å, and one Cs atom has moved 2.7 Å away from it. At a charge of 0, it has 9 O at 2.92 to 3.54 Å, 1 Cs at 3.40 Å and 2 P at 3.41 to 3.48 Å.", "No run was made at a negative charge, since the search stops where PBEsol shows no level of the defect's own for more electrons, so such a state isn't ruled out.", "Each charge's spin was chosen at a k-point that splits degenerate levels, and in PBEsol unless another came close there, so a higher one may be the true one. Only its likeliest places were calculated, so a lower one may have been missed. At a charge of +2 and +1 it has pushed one Cs so far that it may have taken that atom's site, and left that atom as the interstitial. The two may then cost less apart. Only the nearest neighbours are listed, so longer bonds may be left out.", "HSE06 often makes so wide a gap too narrow, by a few tenths of an eV or, in the widest, by over 2 eV, so levels may lie further from one edge or both than is given, and one just inside the true gap may be missed."], "on_the_method": {"known_error": "This sort of defect wasn't checked systematically, but donors' levels deeper than 0.1 eV were 0.3 eV from measured ones on average, and anion vacancies' 0.5 eV."}}, "run_times": {"this_property": ["Our DFT code, r²SCAN single point (56 atoms, 12 k-points): 29 s on 4 vCPUs (AMD EPYC).", "Our DFT code, HSE06 single point with band energies (56 atoms, 8 k-points, bands at 1 k-point): 3.2 min on 32 vCPUs (AMD EPYC).", "Our DFT code, r²SCAN single point with band energies (56 atoms, 24 k-points, bands at 4 k-points): 18 s on 16 vCPUs (AMD EPYC).", "Our DFT code, r²SCAN DFPT Γ-point phonons, permittivity and Born charges with their ground state (56 atoms, 12 k-points, further k-points of its own for the field's response): 4.2 min on 16 vCPUs (AMD EPYC).", "pydefect, finite-size charge corrections, 10 runs: 2 to 4 s each on 4 vCPUs, summing to 25 s.", "Its runs, timed or not, include those on the perfect crystal, and the semilocal search for the defect's structures."]}}